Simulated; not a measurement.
{"formula": "Ba5Zn", "space_group": "C2/m", "property": "magnetic moments under pressure", "method": {"name": "r²SCAN, from cells of slightly less and more volume with the shape and atoms relaxed, at 0 K", "program": "dft", "known_error": "In our tests of r²SCAN on three strongly magnetic metals, the net moment's fall with pressure was within 12% of the measured one in two of them, but three times too small in YFe₂, and in 29 crystals whose d ln m/d ln V was 1 or more, another meta-GGA found no magnetic order in half, and typically differed by a factor of two in the rest."}, "notes": ["The remaining notes are on the crystal's structure and ground state.", "r²SCAN can give a metal moments that are too large, or that the real one lacks, and can choose the wrong order."], "values": {"log_moment_slope_with_log_volume": 0.35, "hydrostatic_bulk_modulus_GPa": 10.1}, "structure": {"cell": {"a": 15.238, "b": 4.314, "c": 10.99, "beta": 115.03}, "sites": [["Ba", "2a", 0, 0, 0], ["Ba", "4i", 0.3344, 0, 0.2287], ["Ba", "4i", 0.3774, 0, 0.6191], ["Zn", "2c", 0, 0, 0.5]], "relaxed_in": "r²SCAN", "starting_structure": "a calculated one from the Alexandria database"}, "ground_state": {"method": "r²SCAN", "program": "dft", "energy_above_hull_meV_per_atom": 24, "magnetic_order": "ferromagnetic"}, "notes_on_the_results": {"notes": ["With 2% less and more volume (steps of 0.02 in ln V), and the shape and atoms relaxed, in the same magnetic order, the pressure changes by +0.21 and −0.20 GPa, which is a bulk modulus of 10.1 GPa. Each 1% of volume changes a by 0.31%, b by 0.30% and c by 0.35%, and the angles too.", "The integral of the spin density's size, which is 0.43 μB per atom, changes by −0.74% when squeezed and by +0.67% when stretched, so d ln m/d ln V is 0.35. The net moment changes by −0.012 and +0.009 μB per formula unit.", "The remaining notes are on the crystal's structure and ground state.", "The crystal lies 24 meV per atom above another structure of this formula, one from Alexandria in space group P4/mmm."]}, "run_times": {"this_property": ["r²SCAN relaxation in a fixed cell, 9 runs (6 atoms, 288 k-points, spin-polarised): from 31 s (1 step) to 84 s (3 steps) on 16 vCPUs (Intel Xeon), summing to 10 min."]}}